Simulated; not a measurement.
{"formula": "MoF4", "space_group": "P4_2/mnm", "property": "a calculation that gave no result", "of": {"calculation": "magnetocrystalline anisotropy", "settings": {"functional": "r2SCAN", "self-consistent": false}}, "method": {"name": "magnetocrystalline anisotropy, for the crystal as relaxed in r²SCAN+U+rVV10 (U = 2.7 eV on Mo)", "program": "dft"}, "notes": ["The remaining notes are on the crystal's structure and ground state.", "r²SCAN+U+rVV10 can choose the wrong magnetic order, or give one to a crystal that really has none."], "caution": "The crystal's structure or ground state is in some doubt; see the notes after the results.", "structure": {"cell": {"a": 8.07, "c": 4.067}, "sites": [["Mo", "4f", 0.149, 0.149, 0], ["F", "4g", 0.1051, 0.8949, 0], ["F", "4g", 0.3597, 0.6403, 0], ["F", "8i", 0.1253, 0.3753, 0]], "relaxed_in": "r²SCAN+U+rVV10 (U = 2.7 eV on Mo)", "starting_structure": "a guess, made by putting other elements into another crystal's structure, and relaxing or resizing it with learned potentials"}, "ground_state": {"method": "r²SCAN+U+rVV10", "program": "dft", "energy_above_hull_meV_per_atom": 32, "magnetic_order": "antiferromagnetic"}, "notes_on_the_results": {"notes": ["The anisotropy is not settled, since the spins' response to spin–orbit coupling could not be solved in second variation. Self-consistent runs, which don't need that response, weren't made.", "The remaining notes are on the crystal's structure and ground state.", "Another structure of this formula, one built by analogy with a form of CrF₄, in space group C2/c, lies 18 meV per atom below the crystal.", "A U works against bonds between atoms of Mo or W, and favours moments in their place. In this crystal, atoms of Mo or W have moments, and their polyhedra share edges or faces. Not all such neighbours really bond. But if these do, their moments, their couplings and the gap may be false, and a form with shorter bonds may be more stable.", "The gap in r²SCAN+U+rVV10 may be too narrow, but a U on Mo or W can also open a gap in a crystal that is really a metal."]}, "run_times": {"this_calculation": ["r²SCAN single point with force-theorem magnetic anisotropy, stopped by an error (40 atoms, 3×3×3 k-mesh, spin-polarised): 1.7 min on 16 vCPUs (Intel Xeon).", "r²SCAN single point (40 atoms, 3×3×3 k-mesh, spin-polarised): 17 s on 16 vCPUs (AMD EPYC).", "pymatgen, Ewald sums of magnetic dipoles: 1 s on 4 vCPUs (AMD EPYC).", "Together these used 32 vCPU-minutes."]}}